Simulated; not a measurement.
{"formula": "AgInS2", "space_group": "I-42d", "property": "a U for most anions' p and metals' d shells, and the gap", "method": {"name": "ACBN0, starting from the crystal as relaxed in r²SCAN", "program": "Octopus 16.4; Quantum ESPRESSO 7.5", "run_in": "PBEsol+U by ACBN0", "as_run": ["Octopus calculated a U, less its J, for each shell below, from its own orbitals and occupations by ACBN0, self-consistently in PBEsol, without spin or spin–orbit coupling and with no atom moved."], "by_quantity": ["band gap: PBEsol with ACBN0's U's"], "in_general": "ACBN0 gives most anions' p shells and most metals' filled or filling d shells a U, from their Hartree–Fock energy, self-consistently in PBEsol without spin–orbit coupling. Its orbitals aren't orthogonalised, which can change gaps by 1 eV. A magnet starts from its ground state's order, and its orbitals' states aren't searched. On 67 crystals, four magnetic, our tests missed measured gaps by 0.5 eV on average, and by up to 2.4. Octopus calculates the U's and the bands, and Quantum ESPRESSO checks the gap with the same U's. Our own scripts read the gaps from them."}, "notes": ["Octopus calculated a U, less its J, for each shell below, from its own orbitals and occupations by ACBN0, self-consistently in PBEsol, without spin or spin–orbit coupling and with no atom moved.", "Hubbard U: Ag 4d 5.59, In 4d 15.96 and S 3p 2.37 eV. No other shell gets one. A state counts towards a U by its share on that shell, so the U is smaller, often by half, where the shell's band mixes with another.", "The band edges were sought on the k-mesh, and at the ground state's own edges and nearest valleys."], "values": {"band_gap_by_ACBN0_in_eV": 1.12, "mean_U_of_the_most_electronegative_anion's_p_shell_by_ACBN0_in_eV": 2.4}, "structure": {"cell": {"a": 5.897, "c": 11.328}, "sites": [["Ag", "4a", 0, 0, 0], ["In", "4b", 0, 0, 0.5], ["S", "8d", 0.2618, 0.25, 0.125]], "relaxed_in": "r²SCAN", "starting_structure": "a measured one from the Crystallography Open Database"}, "notes_on_the_results": {"notes": ["Band gap: those U's give 1.12 eV (Quantum ESPRESSO, which checks it, gives 1.14 eV). It is direct. In plain PBEsol, on the same structure, the gap is 0.30 eV."]}, "run_times": {"this_calculation": ["Octopus, PBEsol ACBN0 self-consistent DFT+U ground state with a second run without U (8 atoms, 32 k-points, 42×36×42 real-space grid): 22 min on 16 vCPUs (Intel Xeon)."]}}